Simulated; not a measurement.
{"formula": "BaIn2ThTe4", "space_group": "P2/m", "property": "spin–orbit splittings at the band edges", "method": {"name": "r²SCAN with spin–orbit coupling", "program": "dft", "known_error": "In our tests on 11 semiconductors with no atom heavier than tellurium, r²SCAN's split-off energies were typically 5% under the measured ones (in Carrier and Wei, arXiv:cond-mat/0403409), while its gaps are usually too narrow, and its spin splittings have had only one test against measurement (Sakano et al., arXiv:1205.3005)."}, "notes": ["The bands, and so the gap, were made self-consistent with spin–orbit coupling, with no atom moved.", "The crystal has an inversion, which with time reversal keeps every level twofold, so no band's spins are split.", "Coordinates of k are in the reciprocal axes of the conventional cell."], "caution": "The crystal's structure or ground state is in some doubt; see the notes after the results.", "structure": {"cell": {"a": 8.211, "b": 4.645, "c": 8.366, "beta": 108.25}, "sites": [["Ba", "1a", 0, 0, 0], ["In", "1f", 0, 0.5, 0.5], ["In", "1g", 0.5, 0, 0.5], ["Th", "1e", 0.5, 0.5, 0], ["Te", "2m", 0.2816, 0, 0.7689], ["Te", "2n", 0.2768, 0.5, 0.2393]], "relaxed_in": "r²SCAN+rVV10", "starting_structure": "a calculated one from the Alexandria database"}, "values": {"r²SCAN_gap_without_the_coupling_eV": 0.34, "r²SCAN_gap_with_the_coupling_eV": 0.31, "valence_top_at": "zone-boundary point k = (0, 0, 0.5)", "conduction_bottom_at": "Γ", "valence_spin_splitting_meV": 0, "valence_spin_splitting_coefficient_α_eV_Å": 0, "conduction_spin_splitting_meV": 0, "conduction_spin_splitting_coefficient_α_eV_Å": 0}, "ground_state": {"method": "r²SCAN+rVV10", "program": "dft", "energy_above_hull_meV_per_atom": 106, "magnetic_order": "none"}, "notes_on_the_results": {"notes": ["Without the coupling, neither edge is a threefold level that lies clear of the other bands, so no split-off energy is given.", "The remaining notes are on the crystal's structure and ground state.", "In r²SCAN+rVV10, a gap as narrow as this crystal's is often half the real one, or less."]}, "run_times": {"this_property": ["r²SCAN single point, 2 runs (8 atoms): 11 s (32 k-points) and 21 s (120 k-points) on 4 vCPUs (Intel Xeon).", "r²SCAN single point with band energies (8 atoms, 80 k-points, bands at 138 k-points): 21 s on 16 vCPUs (Intel Xeon).", "r²SCAN single point with band energies (8 atoms, 80 k-points, bands at 21 k-points): 21 s on 4 vCPUs (Intel Xeon).", "r²SCAN+SOC single point with band energies (8 atoms, 54 k-points, with a search for the band edges over many further k-points): 28 s on 16 vCPUs (Intel Xeon).", "Together these used 17 vCPU-minutes."]}}